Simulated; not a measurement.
{"formula": "Hf4CoNi", "space_group": "I422", "property": "electric field gradients and quadrupole couplings", "method": {"name": "r²SCAN", "program": "our DFT code", "known_error": "In our tests on 74 crystals, none a known magnet or with a U, 83 quadrupole couplings lay typically 10% from the measured ones, but small ones can be far off, and in four salts with nearly degenerate d orbitals Fe's Mössbauer splittings were mostly 1.6 to 3 times too large."}, "notes": ["The gradients are for atoms at rest. Vzz is the tensor's principal value of largest size. A coupling is the size of eQVzz/h, for the isotope's tabulated quadrupole moment Q (Stone, IAEA, INDC(NDS)-0833, 2021).", "Spin–orbit coupling is left out, which can move the gradients at and beside Hf. In our tests it moved some heavy elements' by next to nothing, and Bi's in Bi₂Se₃ by over half.", "The gradient at Ni is less sure than the known error says. In our repeats of gradients over 0.3 × 10²¹ V/m² that passed our other checks, our DFT code's and VASP's sizes differed by over a quarter at 17 of 48 sites of Ni and 12 of 44 of Ir, against 4% of all others.", "The gradients are those of the magnetic state, whose order, uneven filling of the orbitals or slight distortion can give a site a gradient or an asymmetry that the structure's symmetry forbids. Where it makes a site's atoms differ, the largest is given. An NQR line leaves out the hyperfine field of that order, which would split it.", "The remaining notes are on the crystal's structure and ground state.", "r²SCAN puts the magnetic metals Cr, Fe and Co too low in energy beside many of their compounds, so one that has been made can seem unstable, most of all where that element is among its competing phases.", "r²SCAN can give a metal moments that are too large, or that the real one lacks, and can choose the wrong order."], "caution": "Some of these results are doubtful; see the notes after them.", "values": {"sites": {"Hf": {"Vzz_1e21_V_per_m2": -16.9, "asymmetry": 0.96, "isotope": "177Hf", "quadrupole_coupling_size_MHz": 1376, "highest_NQR_line_MHz": 266}, "Co": {"Vzz_1e21_V_per_m2": -1.09, "asymmetry": 0.0, "Vzz_axis": "along c (towards a neighbouring Ni)", "isotope": "59Co", "quadrupole_coupling_size_MHz": 11.1, "highest_NQR_line_MHz": 2.38}, "Ni": {"Vzz_1e21_V_per_m2": 0.19, "asymmetry": 0.0, "isotope": "61Ni", "quadrupole_coupling_size_MHz": 0.76, "highest_NQR_line_MHz": 0.38}}}, "structure": {"cell": {"a": 6.288, "c": 5.429}, "sites": [["Hf", "8j", 0.1717, 0.6717, 0.25], ["Co", "2a", 0, 0, 0], ["Ni", "2b", 0, 0, 0.5]], "relaxed_in": "r²SCAN", "starting_structure": "a calculated one from the Alexandria database"}, "ground_state": {"method": "r²SCAN", "program": "our DFT code", "energy_above_hull_meV_per_atom": 47, "magnetic_order": "ferromagnetic", "kind_of_order_is_decided_in_this_method": false}, "notes_on_the_results": {"notes": ["By Löwdin's projections, Co's d orbitals hold 7.87 electrons, and dxy + dx²−y² − (dxz + dyz)/2 − dz² is 0.00, with z along the axis of Vzz. These counts move charge from anions to cations, so they compare only between sites with like neighbours, and to about 0.03 electron. A positive imbalance makes Vzz more positive, but uneven p orbitals, which aren't counted, often outweigh it.", "At Hf and Ni, a coarser mesh of k-points may change the gradient by up to a quarter, or by 0.04 × 10²¹ V/m² where it is small.", "Where the asymmetry is near 1, Vzz's sign and axis say little.", "The remaining notes are on the crystal's structure and ground state.", "The magnetic order is undecided, since the lowest states are too close to rank with confidence."]}, "run_times": {"this_property": ["Our DFT code, r²SCAN single point with electric field gradients, 2 runs (6 atoms, spin-polarised): 75 s (12×12×12 k-mesh) and 4.5 min (16×16×16 k-mesh) on 16 vCPUs (AMD EPYC).", "Our DFT code, r²SCAN single point (6 atoms, 768 k-points, spin-polarised): 4.1 min on 4 vCPUs (AMD EPYC).", "Together these used 1.8 vCPU-hours."]}}